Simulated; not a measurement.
{"formula": "Rb3Fe2Cl9", "space_group": "P-3m1", "property": "refractive index and optical absorption", "method": {"name": "r²SCAN+U+rVV10 by independent particles, moved to HSE06's gap, without excitons, local fields, phonons or spin–orbit coupling", "program": "dft", "known_error": "We have no test on magnets, and in our tests on 54 other crystals with direct gaps over 1.2 eV, it missed the refractive index measured below the gap by 3% on average."}, "notes": ["In a magnet one shift for all transitions is crude, and those within an ion's own shell, which colour many such crystals, are missing.", "The onsets share the error of HSE06's gap. In our tests on 44 magnetic insulators of 3d metals, HSE06 missed the measured gap, mostly an edge of absorption, by 0.7 eV on average, and was usually too wide.", "The remaining notes are on the crystal's structure and ground state.", "In our tests on five chlorides and bromides, the gap in r²SCAN with a U was up to 1.5 eV too narrow.", "r²SCAN+U+rVV10 can choose the wrong magnetic order, or give one to a crystal that really has none."], "structure": {"cell": {"a": 6.925, "c": 8.572}, "sites": [["Rb", "1a", 0, 0, 0], ["Rb", "2d", "1/3", "2/3", 0.3412], ["Fe", "2d", "1/3", "2/3", 0.8162], ["Cl", "3e", 0.5, 0, 0], ["Cl", "6i", 0.1707, 0.8293, 0.678]], "relaxed_in": "r²SCAN+U+rVV10 (U = 2.5 eV on Fe)", "starting_structure": "a calculated one from the Alexandria database"}, "values": {"refractive_index_at_long_wavelengths": 1.91, "electronic_permittivity": 3.64, "refractive_index_at_589_nm": 2.02, "refractive_index_at_589_nm_by_polarisation": {"across c": 2.03, "along c": 2.0}, "birefringence_at_long_wavelengths": 0.017, "birefringence_at_589_nm": 0.028, "abbe_number": 8.4, "onset_of_direct_absorption_at_1_per_μm_eV": 3.02, "onset_above_band_gap_eV": 0.01, "onset_of_direct_absorption_at_10_per_μm_eV": 3.32, "direct_absorption_at_589_nm_per_μm": 0, "efficiency_of_an_ideal_solar_cell_0.5_μm_thick_by_direct_absorption_percent": 4.4}, "ground_state": {"method": "r²SCAN+U+rVV10", "program": "dft", "energy_above_hull_meV_per_atom": 0, "magnetic_order": "antiferromagnetic"}, "notes_on_the_results": {"notes": ["Every transition is moved up by 0.75 eV, which makes the least direct gap 3.01 eV, as in HSE06. That is also its band gap.", "The transition across r²SCAN+U+rVV10's least direct gap, at A, is weak: its Kane energy 2|p|²/m is 0.08 eV, as a mean over polarisations (0.13 across c and 0.00 along c). That is summed over the 3 transitions within about 0.03 eV of the lowest. The first transition at that point whose mean Kane energy is 1 eV or more lies 2.83 eV higher.", "Some polarisation reaches 1 per μm at 3.01 eV, and at 3.16 eV all of them do, a spread of 0.15 eV. By axis, it is first reached at 3.01 eV across c and 3.16 eV along c.", "Up to 10 eV, the mean ε₂, smoothed by 0.1 eV, has peaks of 5.1 at 3.6 eV and 2.0 at 5.5 eV.", "Sunlight (AM1.5G) offers 1.8 mA/cm² above the band gap of 3.01 eV, of which a film 500 nm thick on a mirror, with no reflection at its front, absorbs 1.8. With only the radiative loss of a perfect absorber with that gap, a film's efficiency would be 4.4%."]}, "run_times": {"this_property": ["HSE06 single point with band energies (14 atoms, 18 k-points, bands at 2 k-points, spin-polarised): 42 s on 16 vCPUs (AMD EPYC).", "r²SCAN+U+rVV10 single point with independent-particle optics (14 atoms, 144 k-points, 136 bands, k·p interpolation between the k-points, spin-polarised): 75 s on 16 vCPUs (Intel Xeon).", "r²SCAN+U+rVV10 single point with independent-particle optics (14 atoms, 144 k-points, 1 k-point for the optics, 35 empty bands, spin-polarised): 54 s on 16 vCPUs (AMD EPYC).", "Together these used 46 vCPU-minutes."]}}